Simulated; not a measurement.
{"reaction": "RhHI2 → RhI + HI", "what": "Reductive elimination of H–I from hydridodiiodorhodium, in the gas", "about": "Each species is calculated as one uncharged molecule in vacuum, in its lowest form found, whatever its form in a real solid, liquid or vapour. Molecules are chosen to fill series, and some have never been made.", "series": ["Reductive elimination of H–I from MHI2, in the gas", "Reductive elimination of H–X from RhHX2, in the gas"], "method": {"program": "The DFT code, in Gaussian basis sets, with all electrons and scalar relativity (X2C).", "structures": "Shapes, conformers and spins were searched with the learned potential OrbMol-v2. The lowest few of each spin were then relaxed in PBE0-D3(BJ), which also gave the harmonic vibrations. That used x2c-TZVPPall on C and H, and the energies' basis on other atoms.", "energies": "Single points on those structures, each with a search for lower electronic states, in x2c-TZVPPall (quadruple zeta from K on) with added diffuse functions, and with no counterpoise correction. Open shells are unrestricted, and so is a singlet where that lowers it. Each species has the spin that is lowest in ωB97M-V, which is the main method. ωB97M(2) is a double hybrid. Its second-order term can fail badly for a partly filled d shell, above all in the first row.", "CCSD(T)": "On restricted Hartree–Fock orbitals, in x2c-TZVPPall, plus MP2's change on going to x2c-QZVPPall with added diffuse functions. Hf to Hg instead have cc-pwCVTZ-PP and cc-pwCVQZ-PP, with core potentials. The valence is correlated, with any shells just under it, and the rest is frozen. It isn't extrapolated to a complete basis.", "thermal_terms": "An ideal gas at 1 bar, of rigid rotors with PBE0-D3(BJ)'s unscaled harmonic vibrations. The entropy of modes under about 100 cm⁻¹ is damped by Grimme's formula. Only one conformer counts, so entropies and free energies of floppy molecules are rough. All the methods share these terms, and the spin–orbit shift.", "charges_and_bond_orders": "Intrinsic charges and spin populations come from the DFT code's own form of intrinsic atomic orbitals, and bond orders are Wiberg–Mayer indices in similar orbitals.", "spin_orbit_coupling": "Its shift is that of self-consistent two-component PBE0, in a triple-zeta basis with spin–orbit core potentials on heavy atoms. A light degenerate radical has its first-order lowering instead, and a free F, Cl or Br atom has its hydride's shift plus that lowering (an atom's from the DFT code's built-in PBE atom)."}, "check_against_measurements": "This reaction counts as unchecked, as the check had too few cases like it. On 16 measured enthalpies of reductive elimination (of H2, CH4, SiH4 or a halogen, mostly from groups 13 and 14), ωB97M-V is off by a mean of 11 kJ/mol (3.7%), and passes the marks that were set beforehand.", "check_of_the_search": "Of 139 random reactions that were searched again, with 2.5 times the effort and other random starts, 0 of 263 species and 2 of 32 saddles came out over 4 kJ/mol lower. The largest fall in a barrier was 41 kJ/mol (13%). The reaction enthalpies moved by a mean of 0.1 kJ/mol (0.04%). That leaves out 1 whose repeat hadn't ended.", "doubts": ["RhI has a degenerate ground state, whose spin–orbit lowering (about 14 kJ/mol to first order) is treated only roughly, and may be missed in part or wholly. Every method shares that error.", "Some of these results are doubtful; see the notes after them."], "products_less_reactants": {"enthalpy_at_298_K_kJ_per_mol": {"ωB97M-V": 131.2, "PBE0-D3(BJ)": 151.8, "r²SCAN-D4": 188.5, "ωB97M(2)": 173.7, "CCSD(T)": 176.6}, "agreement": "The 5 values agree on its sign. They span 57 kJ/mol, or 44% of ωB97M-V's.", "its_parts_kJ_per_mol": {"ωB97M-V electronic energy": 137.1, "spin–orbit shift": -1.2, "PBE0-D3(BJ) zero-point energy": -7.6, "heating to 298 K": 2.9}, "PBE0-D3(BJ)_entropy_at_298_K_J_per_mol_K": 131, "ωB97M-V_Gibbs_energy_at_1_bar_kJ_per_mol": {"298 K": 92, "500 K": 65, "700 K": 38}, "D3(BJ)_dispersion's_part_of_PBE0's_value_kJ_per_mol": 8.2}, "barrier": {"path": "One step, in the reactant's spin, in which a hydrogen moves from the centre to the ligand, which leaves. No other mechanism was searched, and one may be faster. No saddle in the product's spin was searched, nor the crossing to it, so the real rate may be higher or lower by powers of ten.", "search": "It's the lowest found in 16 tries with the learned potential OrbMol-v2, refined in PBE0-D3(BJ). It was followed downhill to both sides in PBE0-D3(BJ) too.", "check_against_measurements": "This reaction counts as unchecked, as the check had too few cases like it. A check on 9 measured activation energies (of β-hydride elimination from alkyls of B, Al and Ga, and of the decay of SiH4, Si2H6 and GeH4) missed its marks, as only 5 gave a saddle in PBE0. With ωB97M-V added for such saddles, 9 of the same cases give one, and ωB97M-V is off by a mean of 10 kJ/mol (6.3%), and most on Si2H6, whose saddle lies under its products. Its changes between like molecules are 83% off, and too few are clear for a verdict.", "notes": ["The saddle is a singlet, and leads to products of that spin or to their complex. Reaching the triplet product needs a change of spin, and a saddle in that spin may lie lower.", "In enthalpy the saddle lies below the separate products, so parting those takes more than this barrier."], "from_the_separate_reactants_to_the_saddle_without_tunnelling": {"enthalpy_at_298_K_kJ_per_mol": {"ωB97M-V": 103.0, "PBE0-D3(BJ)": 114.8, "r²SCAN-D4": 138.7, "ωB97M(2)": 132.6, "CCSD(T)": 150.6}, "agreement": "The 5 values agree on its sign. They span 48 kJ/mol, or 46% of ωB97M-V's.", "its_parts_kJ_per_mol": {"ωB97M-V electronic energy": 114.4, "spin–orbit shift": -5.7, "PBE0-D3(BJ) zero-point energy": -6.7, "heating to 298 K": 1.0}, "PBE0-D3(BJ)_entropy_at_298_K_J_per_mol_K": 17, "ωB97M-V_Gibbs_energy_at_1_bar_kJ_per_mol": {"298 K": 98, "500 K": 95, "700 K": 92}, "D3(BJ)_dispersion's_part_of_PBE0's_value_kJ_per_mol": -0.3}, "saddle_in_PBE0-D3(BJ)": {"imaginary_wavenumber_cm⁻¹": 598, "breaking": [{"bond": "Rh–H", "length_Å": 2.478, "order": 0.09}, {"bond": "Rh–I", "length_Å": 2.575, "order": 0.53}], "forming": [{"bond": "I–H", "length_Å": 1.644, "order": 0.9}], "moving_hydrogen's_intrinsic_charge_e": 0.08, "centre's_intrinsic_charge_e": 0.15, "atoms_Å": "Rh 0.000 0.000 0.000; H 1.887 -0.239 -1.589; I 2.428 -0.844 -0.159; I -1.635 -1.682 -0.901"}}, "rates": {"method": "Transition-state theory for this one path, with no tunnelling or recrossing. It's capped where the step or its reverse would outrun the collisions of hard spheres 5 Å across. No saddle in the product's spin was searched, nor the crossing to it, so the real rate may be higher or lower by powers of ten. It's the forward rate alone, in the high-pressure limit, so a small molecule at a reactor's pressure can be far slower, and a surface far faster. The rates aren't checked against measurements, and an error of 10 kJ/mol changes one 8-fold at 300 °C. The methods share their entropies, whose error can be tenfold too, and isn't in the spread.", "200 °C": {"log10_of_the_rate_per_s": {"ωB97M-V": 2.0, "PBE0-D3(BJ)": -0.2, "r²SCAN-D4": -4.3, "ωB97M(2)": -2.6, "CCSD(T)": -3.0}, "spread_across_methods_in_powers_of_ten": 6.3, "in_ωB97M-V": {"set_by": "the products' parting", "ΔH_kJ_per_mol": 131, "log10_of_the_prefactor_of_exp(−ΔH/RT)_per_s": 16.5}}, "300 °C": {"log10_of_the_rate_per_s": {"ωB97M-V": 4.5, "PBE0-D3(BJ)": 2.7, "r²SCAN-D4": -0.7, "ωB97M(2)": 0.7, "CCSD(T)": 0.2}, "spread_across_methods_in_powers_of_ten": 5.2, "in_ωB97M-V": {"set_by": "the saddle", "ΔH_kJ_per_mol": 102, "log10_of_the_prefactor_of_exp(−ΔH/RT)_per_s": 13.8}}, "400 °C": {"log10_of_the_rate_per_s": {"ωB97M-V": 6.0, "PBE0-D3(BJ)": 4.7, "r²SCAN-D4": 1.9, "ωB97M(2)": 3.0, "CCSD(T)": 2.3}, "spread_across_methods_in_powers_of_ten": 4.1, "in_ωB97M-V": {"set_by": "the saddle", "ΔH_kJ_per_mol": 101, "log10_of_the_prefactor_of_exp(−ΔH/RT)_per_s": 13.8}}}, "species": [{"species": "RhHI2", "name": "hydridodiiodorhodium", "formula": "HI2Rh", "spin": "singlet", "spins_tried": ["singlet", "triplet", "quintet"], "electronic_energies_of_other_low_spins_over_this_one_kJ_per_mol": {"triplet": {"ωB97M-V": 20.7, "PBE0-D3(BJ)": 4.2, "r²SCAN-D4": -5.6, "ωB97M(2)": 24.2}}, "starts_relaxed": {"by the learned potential": 42, "by DFT, until clearly higher": 15}, "in_PBE0-D3(BJ)": {"bonds_to_the_centre": [{"ligand": "H", "count": 1, "distances_Å": {"Rh–H": 1.497}, "bond_order": 0.83, "relaxed_force_constant_N_per_m": 312, "ligand's_intrinsic_charge_e": 0.02}, {"ligand": "I", "count": 2, "distances_Å": {"Rh–I": 2.458}, "bond_order": 0.94, "relaxed_force_constant_N_per_m": 208, "ligand's_intrinsic_charge_e": -0.15}], "angles_degrees": {"H–Rh–I": [89], "I–Rh–I": [101]}, "centre's_charge_e": {"intrinsic": 0.27, "Bader": 0.22}, "dipole_moment_D": 2.08, "highest_filled_level_eV": -6.95, "orbital_gap_eV": 2.89, "zero_point_energy_kJ_per_mol": 22.9, "entropy_at_298_K_J_per_mol_K": 345, "strongest_harmonic_infrared_bands_[cm⁻¹,km/mol]": [[240, 4], [256, 6], [465, 11], [2306, 13]], "atoms_Å": "Rh 0.000 0.000 0.000; H 0.472 0.138 -1.414; I 2.002 -1.343 0.479; I -1.576 -1.729 -0.755"}}, {"species": "RhI", "name": "rhodium monoiodide", "formula": "IRh", "spin": "triplet", "⟨S²⟩_in_ωB97M-V": 2.003, "spins_tried": ["singlet", "triplet", "quintet"], "electronic_energies_of_other_low_spins_over_this_one_kJ_per_mol": {"broken-symmetry singlet (a mixture of spins, with ⟨S²⟩ = 0.92 in ωB97M-V)": {"ωB97M-V": 29.0, "PBE0-D3(BJ)": 31.9, "r²SCAN-D4": 38.7, "ωB97M(2)": 30.9}}, "starts_relaxed": {"by the learned potential": 26, "by DFT, until clearly higher": 3}, "in_PBE0-D3(BJ)": {"bonds_to_the_centre": [{"ligand": "I", "count": 1, "distances_Å": {"Rh–I": 2.549}, "bond_order": 0.87, "relaxed_force_constant_N_per_m": 155, "ligand's_intrinsic_charge_e": -0.44}], "centre's_charge_e": {"intrinsic": 0.44, "Bader": 0.39}, "centre's_intrinsic_spin_population": 1.96, "dipole_moment_D": 4.78, "highest_filled_level_eV": -6.39, "orbital_gap_eV": 2.98, "zero_point_energy_kJ_per_mol": 1.3, "entropy_at_298_K_J_per_mol_K": 269, "strongest_harmonic_infrared_bands_[cm⁻¹,km/mol]": [[215, 7]], "atoms_Å": "Rh 0.000 0.000 0.000; I -1.519 -1.978 -0.529"}}, {"species": "HI", "name": "hydrogen iodide", "formula": "HI", "smiles": "I", "spin": "singlet"}], "notes_on_the_results": {"doubts": ["ωB97M-V's reaction energy is 45 kJ/mol below CCSD(T)'s 183 (both electronic), so the main value is unsure.", "ωB97M-V's barrier is 48 kJ/mol below CCSD(T)'s 162 (both electronic), so the main value is unsure.", "The methods disagree on the spin of RhHI2: the triplet is lower in r²SCAN-D4. Every value is for the singlet.", "In ωB97M-V, the saddle is a mixture of spins (⟨S²⟩ is 0.72, against 0.00 for a pure singlet), and its energy isn't corrected for that.", "The DFT code warned of the saddle in ωB97M-V (changed spin), so that method's value is less sure.", "The DFT code warned of the saddle in ωB97M(2) (changed spin), so that method's value is less sure.", "The DFT code warned of the saddle in r²SCAN-D4 (changed spin), so that method's value is less sure.", "The DFT code warned of RhI in r²SCAN-D4 (unstable start), so that method's value is less sure."]}, "run_times": ["search over shapes, conformers and spins, with the learned potential OrbMol-v2, 3 runs (2 to 4 atoms): 10 to 28 s each on 4 vCPUs (AMD EPYC).", "PBE0-D3(BJ) relaxations and vibrations, in the DFT code, 3 runs (2 to 4 atoms): 9 to 8,229 s each on 4 vCPUs (AMD EPYC).", "single points in four functionals, with PBE0's charges and bond orders, in the DFT code, 6 runs (2 to 4 atoms): 8 to 551 s each on 4 vCPUs (AMD EPYC).", "PBE0 single points without and with spin–orbit coupling, in the DFT code, 4 runs (2 to 4 atoms): 3 to 701 s each on 4 vCPUs (AMD EPYC).", "CCSD(T) in a triple-zeta basis, and MP2 in a quadruple-zeta one, in the DFT code, 3 runs (2 to 4 atoms): 65 to 125 s each on 8 vCPUs (AMD EPYC).", "CCSD(T) in a triple-zeta basis, and MP2 in a quadruple-zeta one, in the DFT code (2 atoms): 3 s on 4 vCPUs (AMD EPYC).", "search for the saddle point, with the learned potential OrbMol-v2 (4 atoms): 51 s on 4 vCPUs (AMD EPYC).", "PBE0-D3(BJ) saddle search and vibrations, in the DFT code (4 atoms): 2,084 s on 4 vCPUs (AMD EPYC)."]}